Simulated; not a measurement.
{"formula": "GeS2", "space_group": "Fdd2", "property": "relaxed structure and ground state", "method": {"name": "vdW-DF2", "program": "VASP 6.6.1", "in_general": "The crystal is relaxed with density functional theory in VASP, a plane-wave PAW code, using vdW-DF2, a nonlocal van der Waals functional, with spin. DFT starts from a learned potential's guess (PET-MAD or PET-OMat) where that lies near the starting structure, and from the starting structure too where the guess goes far. A few collinear magnetic orders are tried wherever a moment survives, and the relaxation keeps the starting symmetry unless such an order lowers it. All this is at 0 K, for perfectly ordered crystals, without zero-point energy, spin–orbit coupling or a Hubbard U. VASP gives the energies, forces and stresses, and our own optimiser moves the atoms and the cell, with the stress corrected for the finite cutoff."}, "values": {"volume_Å3_per_atom": 28.19, "density_g_per_cm3": 2.69, "formation_energy_eV_per_atom": -0.322, "band_gap_eV": 1.7, "least_direct_gap_eV": 1.83, "magnetic_order": "none"}, "structure": {"cell": {"a": 12.252, "b": 23.435, "c": 7.069}, "sites": [["Ge", "8a", 0, 0, 0], ["Ge", "16b", 0.1236, 0.1124, 0.2737], ["S", "16b", 0.0509, 0.4255, 0.3069], ["S", "16b", 0.0584, 0.3702, 0.8257], ["S", "16b", 0.0928, 0.272, 0.4157]], "relaxed_in": "vdW-DF2", "starting_structure": "a calculated one from the Materials Project", "before_relaxation": {"space_group": "Fdd2", "cell": {"a": 11.668, "b": 22.674, "c": 7.262}, "sites": [["Ge", "8a", 0, 0, 0], ["Ge", "16b", 0.1211, 0.1128, 0.2565], ["S", "16b", 0.0483, 0.4265, 0.3112], ["S", "16b", 0.0655, 0.3714, 0.795], ["S", "16b", 0.0912, 0.2724, 0.4061]]}}, "notes_on_the_results": {"notes": ["Relaxed GeS₂: space group Fdd2, 18 atoms in the primitive cell, 28.19 Å³ per atom, 2.69 g/cm³", "Neighbours: Ge1 has 4 S (2 at 2.30 and 2 at 2.31 Å) [GeS₄ tetrahedron, angles 104 to 119°]. Ge2 has 4 S (1 at 2.29, 2 at 2.30 and 1 at 2.32 Å) [GeS₄ tetrahedron, angles 101 to 115°]. S1 has 2 Ge at 2.30 and 2.32 Å (102° apart). S2 has 2 Ge at 2.30 Å (103° apart). S3 has 2 Ge at 2.29 and 2.31 Å (103° apart). The shortest Ge–Ge distance is 3.58 Å.", "Formation energy: −0.322 eV per atom, from Ge (space group Fd-3m) and orthorhombic S₈ (space group Fddd).", "Magnetism: no moments survive from a start with parallel spins.", "Band gap (vdW-DF2): 1.70 eV, indirect, from a point near k = (1, 1, 0.2) to Γ. The least direct gap is 1.83 eV, at Γ. Here k is in the reciprocal axes of the conventional cell."]}, "run_times": {"this_calculation": ["The learned potential PET-MAD, first guess at the structure, which DFT may not use (18 atoms): 12 s on 4 vCPUs (AMD EPYC).", "VASP, vdW-DF2 single point, 2 runs (18 atoms): 79 s (15 k-points, spin-polarised, light settings) and 1.8 min (48 k-points) on 32 vCPUs (Intel Xeon).", "The learned potential PET-OMat, finite-difference Hessian to precondition DFT's relaxation (18 atoms): 10 s on 4 vCPUs (AMD EPYC).", "VASP, vdW-DF2 relaxation (18 atoms, 15 k-points, 6 steps): 5.3 min on 32 vCPUs (Intel Xeon).", "VASP, vdW-DF2 single point with band energies (18 atoms, 20 k-points, bands at 45 k-points): 3.1 min on 32 vCPUs (Intel Xeon).", "Together these used 6.1 vCPU-hours."]}}